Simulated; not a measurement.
{"formula": "ScZr2TiO", "space_group": "P4/mmm", "property": "Bader charges", "method": {"name": "r²SCAN, with Bader's analysis of the density", "program": "our DFT code", "known_error": "In our tests on over 100 crystals, our DFT code's and VASP's mean charges of an element differed by 0.01 e in the median, and by about 0.3 e at most, in perchlorates, where our DFT code's match a calculation with all the electrons."}, "notes": ["A Bader charge is not an oxidation state: in a salt it's usually smaller, and in an alloy it also counts how the atoms share the space.", "Our own script averages the atoms' charges, and gives any maximum of the density on a bond between two like atoms of a non-metal or metalloid to those atoms.", "Electrons between the atoms, as in an electride, count as an atom's unless the density has a maximum there.", "The remaining notes are on the crystal's structure and ground state.", "r²SCAN can give a metal moments that are too large, or that the real one lacks, and can choose the wrong order."], "values": {"mean_charges_e": {"Sc": 1.24, "Zr": 0.32, "Ti": -0.33, "O": -1.56}, "mean_basin_volumes_Å3": {"Sc": 12.6, "Zr": 21.9, "Ti": 21.9, "O": 10.7}}, "structure": {"cell": {"a": 4.538, "c": 4.315}, "sites": [["Sc", "1a", 0, 0, 0], ["Zr", "2e", 0, 0.5, 0.5], ["Ti", "1c", 0.5, 0.5, 0], ["O", "1b", 0, 0, 0.5]], "relaxed_in": "r²SCAN", "starting_structure": "a calculated one from the Alexandria database"}, "ground_state": {"method": "r²SCAN", "program": "our DFT code", "energy_above_hull_meV_per_atom": 92, "magnetic_order": "antiferromagnetic"}, "run_times": {"this_property": ["Our DFT code, r²SCAN single point with Bader charges (10 atoms, 8×8×8 k-mesh, spin-polarised): 19 s on 16 vCPUs (AMD EPYC)."]}}